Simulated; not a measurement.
{"formula": "SrRh", "space_group": "Pnma", "property": "relaxed structure and formation energy", "method": {"name": "r²SCAN", "program": "dft", "known_error": "On alloys and other crystals with few anions or none in our tests, it missed measured formation enthalpies by 0.05 eV per atom and volumes by 1.5% on average. Its competing phases and elements may have used any of our builds. Put on one zero, their energies agreed within 0.13 meV per atom in nine of ten, but about one magnetic run in fifty ended in another state."}, "notes": ["A learned potential took the relaxation's first steps, and DFT finished it. No distortion of lower symmetry was looked for, except any that an order of spins or orbitals brings, so the crystal may be unstable against one.", "The hull is built from a list of measured and predicted phases of these elements, in the same method. Most of those were relaxed by a learned potential and then loosely by DFT, which in a few left the potential's cell as it was.", "In our tests the cohesive energies of 22 transition metals missed by 0.4 eV per atom on average, and a compound carries its elements' errors in proportion.", "The states at the Fermi level are averaged over about 0.1 eV.", "The formation energy is relative to fcc Sr (ferromagnetic in r²SCAN, unlike the real metal; the moments lower that metal by about 8 meV per Sr atom) and fcc Rh."], "caution": "Some of these results are doubtful; see the notes after them.", "structure": {"cell": {"a": 8.5, "b": 4.511, "c": 5.717}, "sites": [["Sr", "4c", 0.1797, 0.25, 0.0913], ["Rh", "4c", 0.0218, 0.25, 0.5698]], "relaxed_in": "r²SCAN", "before_relaxation": {"source": "a calculated one, made by putting other elements into a structure from the Materials Project or the Crystallography Open Database and relaxing it with the learned potential PET-OMat", "space_group": "Pnma", "cell": {"a": 8.592, "b": 4.565, "c": 5.736}, "sites": [["Sr", "4c", 0.1778, 0.25, 0.0878], ["Rh", "4c", 0.0202, 0.25, 0.5677]]}}, "values": {"formation_energy_eV_per_atom": -0.239, "energy_above_hull_meV_per_atom": 2, "cohesive_energy_eV_per_atom": 3.86, "band_gap_eV": 0.0, "states_at_fermi_level_per_eV_per_atom": 0.46, "unenhanced_sommerfeld_coefficient_mJ_per_K2_per_mol_of_atoms": 1.07, "density_g_per_cm3": 5.77, "volume_Å3_per_atom": 27.4, "magnetic_order": "antiferromagnetic", "kind_of_order_is_decided_in_this_method": false, "net_moment_μB_per_formula_unit": 0.0, "dimensions_of_bonding": 3, "is_polar": false, "nearest_neighbours_Å": {"Rh–Rh": 2.42, "Sr–Rh": 3.05}, "neighbours": {"Sr": "7 Rh at 3.05 to 3.43 Å and 6 Sr (4 at 3.83 and 2 at 3.94 Å)", "Rh": "2 Rh at 2.42 Å (137° apart) and 7 Sr at 3.05 to 3.43 Å"}, "lowest_mixture_of_other_formulas": [{"formula": "SrRh2", "space_group": "Fd-3m", "share_of_atoms": 0.562, "formation_energy_eV_per_atom": -0.278, "structure_is_from": "the Materials Project"}, {"formula": "Sr5Rh2", "space_group": "C2/c", "share_of_atoms": 0.438, "formation_energy_eV_per_atom": -0.195, "structure_is_from": "Alexandria"}], "energy_above_that_mixture_meV_per_atom": 2}, "notes_on_the_results": {"notes": ["Another structure of this formula, one from Alexandria in space group Cmcm, lies 1 meV per atom above the crystal, which counts as a tie, and has nearly the same volume.", "The magnetic order is undecided, since the lowest states are too close to rank with confidence. DFT often gives a metal weak moments that the real one lacks, so this one's may not be real."]}, "run_times": {"relaxation_and_ground_state": ["The learned potential PET-MAD, first guess at the structure, which DFT may not use (8 atoms): 9 s on 4 vCPUs (Intel Xeon).", "r²SCAN single point, 21 runs: from 7 s (8 atoms, 48 k-points, spin-polarised) to 2.4 min (16 atoms, 112 k-points, spin-polarised, light settings) on 4 vCPUs, summing to 15 min.", "r²SCAN single point (8 atoms, 384 k-points, spin-polarised): 13 s on 16 vCPUs (AMD EPYC).", "r²SCAN relaxation (8 atoms, 180 k-points, spin-polarised, 5 steps): 20 s on 16 vCPUs (AMD EPYC).", "r²SCAN single point with band energies (16 atoms, 192 k-points, bands at 162 k-points, spin-polarised): 69 s on 16 vCPUs (AMD EPYC).", "Together these used 87 vCPU-minutes."]}}